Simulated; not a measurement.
{"formula": "C9H21P", "space_group": "P-1", "property": "orbital make-up of the electronic states", "method": {"name": "r²SCAN+rVV10, with Löwdin's projections of the states", "program": "our DFT code", "known_error": "In our tests on 61 crystals, our DFT code and VASP agreed within 0.05 eV on a centre and 1 point on a share nine times in ten, but another choice of orbitals often changes a share by 10 to 60% of itself, and typically moves a centre by 0.1 eV, or by 0.3 for an early metal's d and 0.7 for a metal's p."}, "notes": ["Our DFT code projects the states on free atoms' orbitals, made orthogonal by Löwdin's method, and our own script averages over energy, so counts and shares are approximate.", "A shell's centre is the mean energy of the middle 80% of its filled states, over all its element's atoms, and its marks are the means around their 10% and 90% points. Its count includes its share of the bonds, so a formally empty shell has one too.", "Energies are from the valence-band top, and states are counted down to −12 eV, or −17 for C 2p and P 3p. A shell may have gaps between its marks, so its centre is a mean and needn't be a level. Weight in a distant band can pull a mark far out, and the centre too.", "The shares of the highest filled and the lowest empty state are means over any states that are degenerate with them. Those within 0.3 eV can differ, since a flatter band nearby can outweigh that state.", "The remaining notes are on the crystal's structure and ground state.", "In a crystal of molecules, the gap in r²SCAN+rVV10 was typically 35 to 45% narrower than by G₀W₀ in our tests."], "caution": "Some of these results are doubtful; see the notes after them.", "structure": {"cell": {"a": 5.468, "b": 7.825, "c": 11.693, "alpha": 95.89, "beta": 94.71, "gamma": 93.36}, "sites": [["C", "2i", 0.0079, 0.0949, 0.2414], ["C", "2i", 0.0288, 0.5384, 0.7519], ["C", "2i", 0.2216, 0.3258, 0.4367], ["C", "2i", 0.2255, 0.3823, 0.9109], ["C", "2i", 0.2385, 0.5419, 0.8469], ["C", "2i", 0.2491, 0.1015, 0.1844], ["C", "2i", 0.2559, 0.1855, 0.517], ["C", "2i", 0.2821, 0.9336, 0.1106], ["C", "2i", 0.4727, 0.2291, 0.6078], ["H", "2i", -0.0003, -0.0153, 0.2921], ["H", "2i", 0.0269, 0.4191, 0.6936], ["H", "2i", 0.0557, 0.3728, 0.9535], ["H", "2i", 0.0864, 0.1637, 0.559], ["H", "2i", 0.1484, 0.9298, 0.8245], ["H", "2i", 0.1494, 0.4636, 0.2112], ["H", "2i", 0.1392, 0.9101, 0.0386], ["H", "2i", 0.2057, 0.4498, 0.4879], ["H", "2i", 0.2356, 0.6579, 0.9078], ["H", "2i", 0.228, 0.2658, 0.8509], ["H", "2i", 0.2549, 0.2079, 0.1305], ["H", "2i", 0.2826, 0.0634, 0.4665], ["H", "2i", 0.2698, 0.8238, 0.161], ["H", "2i", 0.3798, 0.3826, 0.9764], ["H", "2i", 0.3843, 0.3419, 0.389], ["H", "2i", 0.4041, 0.129, 0.2505], ["H", "2i", 0.4146, 0.5532, 0.8088], ["H", "2i", 0.3564, 0.7546, 0.4335], ["H", "2i", 0.4604, 0.9352, 0.0749], ["H", "2i", 0.4501, 0.3495, 0.661], ["H", "2i", 0.4913, 0.1272, 0.6645], ["P", "2i", 0.0636, 0.7163, 0.6607]], "relaxed_in": "r²SCAN+rVV10", "starting_structure": "a measured one from the Crystallography Open Database"}, "values": {"filled_shells": {"C 2p": {"electrons_per_atom": 3.3, "centre_eV": -5.03, "lower_mark_eV": -9.2, "upper_mark_eV": -2.7}, "H 1s": {"electrons_per_atom": 0.7, "centre_eV": -5.07, "lower_mark_eV": -9.7, "upper_mark_eV": -2.9}, "P 3p": {"electrons_per_atom": 3.0, "centre_eV": -2.69, "lower_mark_eV": -10.3, "upper_mark_eV": -0.1}}, "shares_within_0.3_eV_of_the_valence_band_top_percent": {"P 3p": 61, "C 2p": 16, "H 1s": 8, "the rest": 15}, "shares_within_0.3_eV_of_the_conduction_band_bottom_percent": {"H 1s": 31, "C 2p": 15, "P 3p": 13, "the rest": 41}, "shares_of_the_highest_filled_state_percent": {"P 3p": 61, "C 2p": 17, "H 1s": 7, "the rest": 15}, "shares_of_the_lowest_empty_state_percent": {"H 1s": 32, "C 2p": 14, "P 3p": 12, "the rest": 41}}, "ground_state": {"method": "r²SCAN+rVV10", "program": "our DFT code", "energy_above_hull_meV_per_atom": 45, "magnetic_order": "none"}, "notes_on_the_results": {"notes": ["The rest of the states lies in shells that aren't named, such as most elements' outer s, or in no orbital, as between the atoms. At the conduction-band bottom it is so large that the named shells are a poor description.", "The remaining notes are on the crystal's structure and ground state.", "Its volume ends 7% smaller than in the measured structure from which it began. The calculation leaves out thermal and zero-point expansion."]}, "run_times": {"this_property": ["Our DFT code, r²SCAN+rVV10 single point with density of states (62 atoms, 60 k-points, 350-point k-mesh for the density of states): 85 s on 16 vCPUs (AMD EPYC)."]}}